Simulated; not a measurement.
{"formula": "SrNi2O4", "space_group": "P2_1/m", "property": "infrared spectrum", "method": {"name": "r²SCAN+U (U = 2.4 eV on Ni), from the harmonic vibrations at Γ and the Born charges, with those charges from Berry phases, and with the electronic permittivity in HSE06", "program": "dft", "known_error": "In our tests of r²SCAN on 200 measured infrared and Raman lines of 41 crystals, half of the frequencies were within 1.6% and nine in ten within 7%, soft ones worst, but no intensity was compared with a measurement; none of those tests was on a magnet."}, "notes": ["In our tests HSE06's electronic permittivity was 5% below the measured one in MnO, and 7 to 25% below PBEsol+U's in four oxides.", "By symmetry, the optical modes are 19Ag + 17Bg, seen in Raman spectra alone; and 22Au + 23Bu, seen in infrared spectra alone.", "Only a few kinds of bond are examined in naming a mode's motion, so it may also stretch others.", "The lines are at their harmonic, transverse frequencies. Stability away from Γ wasn't calculated. Intensities are areas, averaged over directions and for a mole of the formula as it's written. A relative one has the largest as 100, and is null where symmetry forbids the line. Brackets give the direction of the field that is absorbed. Only the main shares of the kinetic energy are given.", "The remaining notes are on the crystal's structure and ground state.", "In our tests on oxides, the gap in r²SCAN with a U missed measured ones by 0.5 eV on average, and was about as often too wide as too narrow.", "r²SCAN+U can choose the wrong magnetic order, or give one to a crystal that really has none.", "With a U, an order of the d orbitals can distort a crystal far more than it really does."], "caution": "Some of these results are doubtful; see the notes after them.", "values": {"infrared_active_lines": 45, "strongest_line_cm-1": 619, "its_intensity_km_per_mol": 534, "total_intensity_km_per_mol": 3337, "highest_polar_longitudinal_frequency_cm-1": 682, "lines": [{"frequency_cm-1": 51, "symmetry": "Au (∥ b)", "relative_intensity": 0, "raman_active": false, "kinetic_energy": "Ni 66%, O 34%"}, {"frequency_cm-1": 64, "symmetry": "Ag", "relative_intensity": null, "raman_active": true, "kinetic_energy": "Sr 98%"}, {"frequency_cm-1": 73, "symmetry": "Au (∥ b)", "relative_intensity": 0, "raman_active": false, "kinetic_energy": "Ni 67%, O 32%"}, {"frequency_cm-1": 78, "symmetry": "Bu (⊥ b)", "relative_intensity": 7, "raman_active": false, "kinetic_energy": "Sr 73%, Ni 17%"}, {"frequency_cm-1": 87, "symmetry": "Ag", "relative_intensity": null, "raman_active": true, "kinetic_energy": "Sr 94%"}, {"frequency_cm-1": 119, "symmetry": "Bu (⊥ b)", "relative_intensity": 4, "raman_active": false, "kinetic_energy": "Sr 73%, Ni 20%"}, {"frequency_cm-1": 141, "symmetry": "Bu (⊥ b)", "relative_intensity": 0, "raman_active": false, "kinetic_energy": "Sr 78%, Ni 16%"}, {"frequency_cm-1": 143, "symmetry": "Ag", "relative_intensity": null, "raman_active": true, "kinetic_energy": "Sr 97%"}, {"frequency_cm-1": 147, "symmetry": "Bg", "relative_intensity": null, "raman_active": true, "kinetic_energy": "Sr 76%, Ni 17%"}, {"frequency_cm-1": 149, "symmetry": "Bu (⊥ b)", "relative_intensity": 1, "raman_active": false, "kinetic_energy": "Sr 76%, Ni 16%"}, {"frequency_cm-1": 155, "symmetry": "Ag", "relative_intensity": null, "raman_active": true, "kinetic_energy": "Sr 97%"}, {"frequency_cm-1": 160, "symmetry": "Au (∥ b)", "relative_intensity": 0, "raman_active": false, "kinetic_energy": "Sr 92%"}, {"frequency_cm-1": 169, "symmetry": "Bu (⊥ b)", "relative_intensity": 0, "raman_active": false, "kinetic_energy": "Ni 64%, O 25%"}, {"frequency_cm-1": 209, "symmetry": "Bg", "relative_intensity": null, "raman_active": true, "kinetic_energy": "Sr 63%, Ni 23%"}, {"frequency_cm-1": 210, "symmetry": "Au (∥ b)", "relative_intensity": 12, "raman_active": false, "kinetic_energy": "Ni 64%, O 23%"}, {"frequency_cm-1": 215, "symmetry": "Ag", "relative_intensity": null, "raman_active": true, "kinetic_energy": "Ni 69%, O 29%"}, {"frequency_cm-1": 219, "symmetry": "Au (∥ b)", "relative_intensity": 31, "raman_active": false, "kinetic_energy": "Sr 37%, Ni 34%, O 29%"}, {"frequency_cm-1": 224, "symmetry": "Bg", "relative_intensity": null, "raman_active": true, "kinetic_energy": "Ni 46%, O 43%"}, {"frequency_cm-1": 228, "symmetry": "Bu (⊥ b)", "relative_intensity": 0, "raman_active": false, "kinetic_energy": "Ni 73%, O 15%"}, {"frequency_cm-1": 233, "symmetry": "Ag", "relative_intensity": null, "raman_active": true, "kinetic_energy": "Ni 68%, O 28%"}, {"frequency_cm-1": 239, "symmetry": "Bg", "relative_intensity": null, "raman_active": true, "kinetic_energy": "Ni 52%, Sr 37%"}, {"frequency_cm-1": 239, "symmetry": "Bu (⊥ b)", "relative_intensity": 5, "raman_active": false, "kinetic_energy": "Ni 77%, O 20%"}, {"frequency_cm-1": 239, "symmetry": "Au (∥ b)", "relative_intensity": 3, "raman_active": false, "kinetic_energy": "Ni 81%"}, {"frequency_cm-1": 249, "symmetry": "Au (∥ b)", "relative_intensity": 0, "raman_active": false, "kinetic_energy": "Ni 88%"}, {"frequency_cm-1": 252, "symmetry": "Bu (⊥ b)", "relative_intensity": 17, "raman_active": false, "kinetic_energy": "Ni 87%"}, {"frequency_cm-1": 263, "symmetry": "Bg", "relative_intensity": null, "raman_active": true, "kinetic_energy": "O 62%, Ni 33%"}, {"frequency_cm-1": 270, "symmetry": "Ag", "relative_intensity": null, "raman_active": true, "kinetic_energy": "O 56%, Ni 43%"}, {"frequency_cm-1": 271, "symmetry": "Au (∥ b)", "relative_intensity": 11, "raman_active": false, "kinetic_energy": "Ni 72%, O 21%"}, {"frequency_cm-1": 271, "symmetry": "Bu (⊥ b)", "relative_intensity": 3, "raman_active": false, "kinetic_energy": "Ni 79%, O 20%"}, {"frequency_cm-1": 291, "symmetry": "Bg", "relative_intensity": null, "raman_active": true, "kinetic_energy": "O 66%, Ni 34%"}, {"frequency_cm-1": 294, "symmetry": "Au (∥ b)", "relative_intensity": 0, "raman_active": false, "kinetic_energy": "Ni 68%, O 29%"}, {"frequency_cm-1": 294, "symmetry": "Ag", "relative_intensity": null, "raman_active": true, "kinetic_energy": "O 75%, Ni 22%"}, {"frequency_cm-1": 296, "symmetry": "Bu (⊥ b)", "relative_intensity": 0, "raman_active": false, "kinetic_energy": "Ni 70%, O 29%"}, {"frequency_cm-1": 336, "symmetry": "Bg", "relative_intensity": null, "raman_active": true, "kinetic_energy": "O 96%", "motion": "stretches Ni–O"}, {"frequency_cm-1": 338, "symmetry": "Ag", "relative_intensity": null, "raman_active": true, "kinetic_energy": "O 95%", "motion": "stretches Ni–O"}, {"frequency_cm-1": 352, "symmetry": "Au (∥ b)", "relative_intensity": 0, "raman_active": false, "kinetic_energy": "O 79%, Ni 20%"}, {"frequency_cm-1": 360, "symmetry": "Bu (⊥ b)", "relative_intensity": 22, "raman_active": false, "kinetic_energy": "O 79%, Ni 20%"}, {"frequency_cm-1": 364, "symmetry": "Bg", "relative_intensity": null, "raman_active": true, "kinetic_energy": "O 94%", "motion": "stretches Ni–O"}, {"frequency_cm-1": 367, "symmetry": "Ag", "relative_intensity": null, "raman_active": true, "kinetic_energy": "O 93%", "motion": "stretches Ni–O"}, {"frequency_cm-1": 368, "symmetry": "Au (∥ b)", "relative_intensity": 4, "raman_active": false, "kinetic_energy": "O 87%", "motion": "stretches Ni–O"}, {"frequency_cm-1": 377, "symmetry": "Bu (⊥ b)", "relative_intensity": 21, "raman_active": false, "kinetic_energy": "O 87%"}, {"frequency_cm-1": 387, "symmetry": "Au (∥ b)", "relative_intensity": 0, "raman_active": false, "kinetic_energy": "O 81%, Ni 19%"}, {"frequency_cm-1": 390, "symmetry": "Bu (⊥ b)", "relative_intensity": 3, "raman_active": false, "kinetic_energy": "O 80%, Ni 20%"}, {"frequency_cm-1": 391, "symmetry": "Au (∥ b)", "relative_intensity": 0, "raman_active": false, "kinetic_energy": "Ni 69%, O 31%"}, {"frequency_cm-1": 391, "symmetry": "Bg", "relative_intensity": null, "raman_active": true, "kinetic_energy": "O 85%"}, {"frequency_cm-1": 394, "symmetry": "Bu (⊥ b)", "relative_intensity": 17, "raman_active": false, "kinetic_energy": "Ni 65%, O 34%"}, {"frequency_cm-1": 396, "symmetry": "Ag", "relative_intensity": null, "raman_active": true, "kinetic_energy": "O 84%"}, {"frequency_cm-1": 409, "symmetry": "Bg", "relative_intensity": null, "raman_active": true, "kinetic_energy": "O 90%"}, {"frequency_cm-1": 414, "symmetry": "Au (∥ b)", "relative_intensity": 0, "raman_active": false, "kinetic_energy": "O 70%, Ni 30%", "motion": "stretches Ni–O"}, {"frequency_cm-1": 415, "symmetry": "Ag", "relative_intensity": null, "raman_active": true, "kinetic_energy": "O 91%", "motion": "stretches Ni–O"}, {"frequency_cm-1": 421, "symmetry": "Bu (⊥ b)", "relative_intensity": 36, "raman_active": false, "kinetic_energy": "O 73%, Ni 27%", "motion": "stretches Ni–O"}, {"frequency_cm-1": 424, "symmetry": "Bg", "relative_intensity": null, "raman_active": true, "kinetic_energy": "O 97%"}, {"frequency_cm-1": 427, "symmetry": "Ag", "relative_intensity": null, "raman_active": true, "kinetic_energy": "O 94%"}, {"frequency_cm-1": 454, "symmetry": "Bg", "relative_intensity": null, "raman_active": true, "kinetic_energy": "O 93%", "motion": "stretches Ni–O"}, {"frequency_cm-1": 456, "symmetry": "Ag", "relative_intensity": null, "raman_active": true, "kinetic_energy": "O 93%", "motion": "stretches Ni–O"}, {"frequency_cm-1": 475, "symmetry": "Au (∥ b)", "relative_intensity": 2, "raman_active": false, "kinetic_energy": "O 89%", "motion": "stretches Ni–O"}, {"frequency_cm-1": 485, "symmetry": "Bu (⊥ b)", "relative_intensity": 4, "raman_active": false, "kinetic_energy": "O 89%", "motion": "stretches Ni–O"}, {"frequency_cm-1": 512, "symmetry": "Au (∥ b)", "relative_intensity": 0, "raman_active": false, "kinetic_energy": "O 72%, Ni 28%", "motion": "stretches Ni–O"}, {"frequency_cm-1": 516, "symmetry": "Au (∥ b)", "relative_intensity": 2, "raman_active": false, "kinetic_energy": "O 79%, Ni 21%", "motion": "stretches Ni–O"}, {"frequency_cm-1": 518, "symmetry": "Bu (⊥ b)", "relative_intensity": 19, "raman_active": false, "kinetic_energy": "O 83%, Ni 17%", "motion": "stretches Ni–O"}, {"frequency_cm-1": 519, "symmetry": "Bu (⊥ b)", "relative_intensity": 51, "raman_active": false, "kinetic_energy": "O 73%, Ni 27%", "motion": "stretches Ni–O"}, {"frequency_cm-1": 520, "symmetry": "Bg", "relative_intensity": null, "raman_active": true, "kinetic_energy": "O 96%", "motion": "stretches Ni–O"}, {"frequency_cm-1": 526, "symmetry": "Ag", "relative_intensity": null, "raman_active": true, "kinetic_energy": "O 96%", "motion": "stretches Ni–O"}, {"frequency_cm-1": 532, "symmetry": "Au (∥ b)", "relative_intensity": 1, "raman_active": false, "kinetic_energy": "O 80%, Ni 20%", "motion": "stretches Ni–O"}, {"frequency_cm-1": 540, "symmetry": "Bu (⊥ b)", "relative_intensity": 85, "raman_active": false, "kinetic_energy": "O 80%, Ni 20%", "motion": "stretches Ni–O"}, {"frequency_cm-1": 544, "symmetry": "Ag", "relative_intensity": null, "raman_active": true, "kinetic_energy": "O 82%, Ni 18%", "motion": "stretches Ni–O"}, {"frequency_cm-1": 546, "symmetry": "Bg", "relative_intensity": null, "raman_active": true, "kinetic_energy": "O 79%, Ni 20%", "motion": "stretches Ni–O"}, {"frequency_cm-1": 546, "symmetry": "Bg", "relative_intensity": null, "raman_active": true, "kinetic_energy": "O 86%", "motion": "stretches Ni–O"}, {"frequency_cm-1": 550, "symmetry": "Au (∥ b)", "relative_intensity": 0, "raman_active": false, "kinetic_energy": "O 85%", "motion": "stretches Ni–O"}, {"frequency_cm-1": 552, "symmetry": "Ag", "relative_intensity": null, "raman_active": true, "kinetic_energy": "O 88%", "motion": "stretches Ni–O"}, {"frequency_cm-1": 556, "symmetry": "Bu (⊥ b)", "relative_intensity": 39, "raman_active": false, "kinetic_energy": "O 85%", "motion": "stretches Ni–O"}, {"frequency_cm-1": 564, "symmetry": "Au (∥ b)", "relative_intensity": 29, "raman_active": false, "kinetic_energy": "O 77%, Ni 23%", "motion": "stretches Ni–O"}, {"frequency_cm-1": 577, "symmetry": "Bu (⊥ b)", "relative_intensity": 45, "raman_active": false, "kinetic_energy": "O 83%, Ni 17%", "motion": "stretches Ni–O"}, {"frequency_cm-1": 592, "symmetry": "Bg", "relative_intensity": null, "raman_active": true, "kinetic_energy": "O 97%", "motion": "stretches Ni–O"}, {"frequency_cm-1": 604, "symmetry": "Ag", "relative_intensity": null, "raman_active": true, "kinetic_energy": "O 97%", "motion": "stretches Ni–O"}, {"frequency_cm-1": 611, "symmetry": "Au (∥ b)", "relative_intensity": 0, "raman_active": false, "kinetic_energy": "O 78%, Ni 21%", "motion": "stretches Ni–O"}, {"frequency_cm-1": 615, "symmetry": "Bg", "relative_intensity": null, "raman_active": true, "kinetic_energy": "O 86%", "motion": "stretches Ni–O"}, {"frequency_cm-1": 618, "symmetry": "Ag", "relative_intensity": null, "raman_active": true, "kinetic_energy": "O 87%", "motion": "stretches Ni–O"}, {"frequency_cm-1": 619, "symmetry": "Bu (⊥ b)", "relative_intensity": 100, "raman_active": false, "kinetic_energy": "O 80%, Ni 20%", "motion": "stretches Ni–O"}, {"frequency_cm-1": 631, "symmetry": "Au (∥ b)", "relative_intensity": 42, "raman_active": false, "kinetic_energy": "O 77%, Ni 22%", "motion": "stretches Ni–O"}, {"frequency_cm-1": 666, "symmetry": "Bu (⊥ b)", "relative_intensity": 2, "raman_active": false, "kinetic_energy": "O 76%, Ni 24%", "motion": "stretches Ni–O"}]}, "structure": {"cell": {"a": 4.979, "b": 11.416, "c": 5.923, "beta": 90.42}, "sites": [["Sr", "2e", 0.1245, 0.25, 0.2922], ["Sr", "2e", 0.5392, 0.25, 0.8], ["Ni", "2a", 0, 0, 0], ["Ni", "2c", 0, 0, 0.5], ["Ni", "4f", 0.4991, 0.0062, 0.2523], ["O", "4f", 0.1782, 0.5829, 0.2769], ["O", "4f", 0.1824, 0.5906, 0.7809], ["O", "4f", 0.3199, 0.0949, 0.0288], ["O", "4f", 0.3239, 0.0925, 0.5338]], "relaxed_in": "r²SCAN+U (U = 2.4 eV on Ni)", "starting_structure": "a guess, made by putting other elements into a known structure and scaling its cell"}, "ground_state": {"method": "r²SCAN+U", "program": "dft", "energy_above_hull_meV_per_atom": 57, "magnetic_order": "ferromagnetic", "kind_of_order_is_decided_in_this_method": false}, "notes_on_the_results": {"notes": ["The second strongest line, at 540 cm⁻¹, is 85% as strong as the strongest, so a small error could make them change places.", "The Born charges, as means over directions and each element's atoms, are 2.75 for Sr, 2.19 for Ni and −1.78 for O. A line's dipole needn't follow from the mean Born charges, since their principal values run from 1.86 to 4.13 for Sr, from 0.75 to 3.31 for Ni and from −2.51 to −1.16 for O.", "The remaining notes are on the crystal's structure and ground state.", "The crystal's relaxation began in space group Pmmn with 28 atoms in the primitive cell, and didn't keep that symmetry.", "The magnetic order is undecided, since the lowest states are too close to rank with confidence.", "The gap depends on the order: in r²SCAN+U and on the same k-points, another state, with opposed spins and no net moment, has a gap that is 0.11 eV wider."]}, "run_times": {"this_property": ["r²SCAN+U finite-difference Γ-point phonons with their ground state (28 atoms, 120 k-points, spin-polarised): 37 min on 16 vCPUs (AMD EPYC).", "r²SCAN+U single point with Berry-phase polarisation, 45 runs (28 atoms, 224 k-points, spin-polarised): 63 s to 3.1 min each on 16 vCPUs (AMD EPYC), summing to 1.7 h.", "HSE06 single point (28 atoms, 24 k-points, spin-polarised): 8.6 min on 16 vCPUs (AMD EPYC).", "HSE06 DFPT permittivity and Born charges with their ground state (28 atoms, 24 k-points, further k-points of its own for the field's response, spin-polarised): 13 min on 32 vCPUs (AMD EPYC).", "Together these used 46 vCPU-hours."]}}